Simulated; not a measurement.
{"material": "amorphous SiO₂/largely crystalline HfO₂ with an oxide layer of 75% Tl and 25% La", "family": "dipole layers between amorphous silica and largely crystalline hafnia", "design": {"dopant": "Tl", "codopant": "La", "share": 25}, "added_cations_1e14_per_cm2": {"La": 1.81, "Tl": 5.44}, "method": "Learned potentials made this structure. NEP89 quenched the two films, and PET-MAD relaxed them, and then, with every mass set to 25 u, melted the middle of the stack at 5000 K, held it at 3200 K for 4.5 ps, cooled it to 1400 K in 9 ps and then to 100 K, and relaxed it. r²SCAN at 500 eV (PAW, Γ point, dipole correction) then relaxed it for up to 12 steps, towards 0.12 eV/Å. Atoms tagged 0 stayed where the potentials put them, and those tagged 2 moved as one body. The undoped stacks' and crystalline oxides' values were calculated beforehand in the DFT code, with the same PAW files. A threshold shift is the vacuum step of a blank, which is the same stack with a layer of HfO₂, less this stack's.", "check_against_measurements": "This method missed its check: for six elements, differences between mean shifts were 0.32 V off, where 0.25 was allowed and predicting no change gives 0.44. That supports a large change's direction, and not its size. The other quantities are unchecked. No measured shift was compared for Tl.", "limits": "There is no silicon channel, gate metal or fixed charge, and the layer was put at the interface by hand. The potentials have no explicit long-range electrostatics. PET-MAD's energies favour large dipoles more than r²SCAN's do, so it probably exaggerates differences between layers. The slab's free faces can set its gap. The melt's height is fixed by an assumed volume for each oxide, which the added thickness mostly repeats.", "note": "This is one small glass. Its step scatters from glass to glass by 0.6 to 1.2 V, depending on the layer, so only the mean of many is a prediction. A state's shares are as the DFT code divides it among the atoms, and another division would give other shares.", "zero_of_the_shifts": "The blank only adds HfO₂ to HfO₂, which should shift nothing, yet its vacuum step lies 0.26 ± 0.05 V from that of the stack with no layer, for an unknown cause. So the zero of these shifts is unsure by about that much, and those from the blank were mostly more negative than the measured ones.", "threshold_shift_of_all_cells_V": {"mean": -1.09, "standard_error": 0.087, "cells": 125, "mean_from_the_stack_with_no_layer": -0.82}, "r2SCAN": {"vacuum_step_hafnia_less_silica_eV": 0.035, "slab_gap_eV": 3.438, "highest_filled_state_shares": {"O": 0.9, "Si": 0.0, "Hf": 0.04, "Tl": 0.06, "La": 0.0}, "lowest_empty_state_shares": {"O": 0.34, "Si": 0.02, "Hf": 0.01, "Tl": 0.62, "La": 0.0}, "threshold_shift_V": -2.038, "largest_force_left_eV_per_angstrom": 0.365, "dopants": {"La": {"effective_coordination_number": 5.32, "oxygen_bond_angstrom": 2.399, "share_of_its_oxygens_on_Si": 0.42, "share_of_its_oxygens_on_Hf": 0.67}, "Tl": {"effective_coordination_number": 4.96, "oxygen_bond_angstrom": 2.767, "share_of_its_oxygens_on_Si": 0.84, "share_of_its_oxygens_on_Hf": 0.32}}, "Si_O_Si_bridges": 38, "oxygens_on_one_Si": 20, "O_O_bonds": 0}, "structure_from_the_learned_potentials": {"cell_angstrom": [10.5, 10.5, 30.0], "elements": "O O Si O Si Si Si O O O O Si O O O O O O O Si O Si O Si O Si Si O O Si O Si O O O O O Si O O Si O Si Si O O Si O O O O Si Si O O O Si O Si O O O O O O O O Si O Si Si O Hf O O Hf O Hf O O Hf O Hf O O O O O Hf Hf O O Hf O O O O Hf O O Hf O O O O O O O Hf Hf O O O O Hf O Hf O Hf Hf O O Hf Hf Hf O O Hf O O Hf O Hf O O O O Hf O Hf O O O O Tl O La Tl La Tl O O Tl O O Tl Tl O", "tags": "01110001101101101001010101101101101111000100010111111011000110001001110122111111122221211221121121211211112212212122222112221121222221112211212111111111111111", "positions_angstrom": [[1.367, 3.552, 9.34], [0.818, 3.532, 11.947], [6.737, 5.049, 9.858], [5.442, 1.136, 14.041], [2.68, 0.043, 7.544], [1.785, 3.06, 7.843], [7.221, 2.867, 6.228], [3.727, 9.682, 13.317], [0.956, 1.255, 10.477], [1.906, 1.447, 7.776], [7.915, 7.938, 11.196], [2.78, 8.794, 12.39], [5.672, 4.278, 8.931], [10.377, 6.434, 17.978], [8.87, 3.345, 12.497], [3.459, 10.0, 8.89], [3.156, 2.762, 11.186], [0.466, 3.497, 6.918], [2.461, 7.602, 8.87], [0.046, 4.74, 15.362], [6.526, 1.433, 5.827], [0.944, 10.49, 17.249], [8.234, 2.994, 7.58], [7.834, 9.555, 10.878], [9.153, 5.465, 6.85], [7.484, 4.108, 12.521], [10.284, 2.804, 13.029], [6.089, 9.77, 7.061], [6.871, 10.136, 12.042], [6.821, 6.953, 11.961], [8.081, 5.749, 9.169], [0.432, 10.292, 10.895], [10.409, 3.365, 14.532], [5.876, 3.805, 6.441], [1.08, 4.445, 16.51], [9.31, 10.188, 11.206], [6.009, 6.215, 10.736], [1.625, 2.729, 10.75], [10.291, 7.312, 8.164], [7.688, 7.738, 7.639], [4.943, 3.433, 7.752], [10.258, 0.115, 16.199], [8.811, 6.591, 7.971], [9.366, 3.856, 6.698], [3.839, 0.305, 6.397], [3.637, 8.414, 11.029], [5.399, 0.698, 6.793], [6.016, 2.633, 16.171], [0.082, 1.26, 13.031], [7.688, 5.736, 12.67], [2.326, 7.443, 13.2], [8.86, 6.175, 17.368], [1.228, 7.3, 14.467], [5.242, 8.067, 8.851], [7.019, 3.89, 10.965], [9.132, 5.274, 16.003], [3.756, 8.474, 9.422], [8.5, 3.417, 5.309], [6.584, 8.789, 8.228], [6.438, 3.54, 13.618], [0.671, 5.756, 14.232], [1.533, 9.385, 7.248], [3.312, 3.668, 7.541], [7.314, 9.8, 9.277], [5.884, 7.708, 12.98], [0.505, 9.265, 9.641], [5.182, 1.82, 7.984], [3.79, 9.65, 17.232], [8.062, 7.5, 16.932], [6.502, 2.196, 14.693], [1.046, 8.33, 8.427], [1.412, 9.591, 11.984], [8.592, 9.808, 23.157], [5.094, 0.744, 24.684], [6.097, 3.907, 18.593], [5.737, 9.642, 13.697], [0.04, 0.644, 20.081], [4.9, 2.386, 18.014], [2.605, 5.516, 18.479], [5.256, 4.561, 21.083], [10.027, 2.365, 20.647], [10.339, 5.676, 22.875], [1.588, 4.557, 23.161], [3.342, 0.42, 22.872], [3.34, 5.668, 22.866], [1.757, 9.586, 21.086], [10.342, 0.426, 22.864], [7.435, 0.212, 18.003], [1.868, 3.362, 17.96], [6.842, 7.144, 24.257], [1.59, 0.742, 24.685], [4.912, 8.964, 16.277], [6.858, 9.072, 17.056], [1.587, 3.185, 24.635], [1.488, 4.819, 21.07], [9.182, 7.32, 20.453], [5.087, 3.186, 24.639], [10.209, 5.684, 20.014], [3.34, 3.142, 22.679], [1.233, 7.313, 19.985], [3.471, 8.631, 20.546], [8.589, 5.996, 24.691], [1.311, 1.465, 17.791], [0.13, 3.64, 19.233], [3.317, 8.59, 18.418], [4.258, 6.84, 20.399], [10.34, 8.399, 22.678], [6.841, 8.397, 22.674], [6.77, 3.364, 20.376], [10.342, 7.146, 24.263], [5.091, 5.995, 24.68], [3.392, 3.203, 19.35], [10.342, 3.15, 22.677], [8.166, 1.86, 20.316], [3.342, 7.141, 24.254], [3.341, 8.394, 22.67], [10.342, 1.893, 24.259], [6.843, 0.425, 22.867], [6.842, 1.891, 24.262], [1.726, 7.256, 17.946], [8.46, 9.734, 20.98], [8.592, 0.743, 24.685], [1.591, 9.808, 23.156], [3.341, 1.891, 24.263], [10.432, 9.087, 20.33], [7.169, 9.444, 15.043], [8.59, 8.438, 24.631], [3.347, 4.996, 20.337], [5.09, 8.436, 24.628], [8.593, 3.184, 24.633], [5.09, 4.553, 23.16], [6.842, 5.672, 22.869], [8.591, 4.56, 23.163], [4.484, 0.407, 17.927], [5.101, 9.677, 20.995], [8.639, 4.467, 21.034], [1.593, 8.436, 24.629], [5.092, 9.807, 23.156], [0.626, 9.223, 18.281], [6.876, 0.021, 19.955], [1.593, 5.995, 24.686], [2.387, 10.043, 16.481], [6.836, 3.146, 22.682], [6.457, 8.621, 19.021], [2.745, 1.499, 14.623], [1.896, 7.324, 15.934], [6.888, 6.941, 20.485], [3.536, 4.505, 12.909], [9.303, 10.21, 14.195], [8.764, 2.243, 17.111], [0.011, 8.256, 14.159], [3.484, 3.078, 16.766], [5.092, 5.146, 16.341], [5.702, 1.712, 19.944], [8.001, 1.661, 14.687], [5.227, 1.549, 10.848], [10.424, 6.312, 11.648], [8.27, 5.513, 18.711]]}, "structure_after_r2SCAN": {"cell_angstrom": [10.5, 10.5, 30.0], "elements": "O O Si O Si Si Si O O O O Si O O O O O O O Si O Si O Si O Si Si O O Si O Si O O O O O Si O O Si O Si Si O O Si O O O O Si Si O O O Si O Si O O O O O O O O Si O Si Si O Hf O O Hf O Hf O O Hf O Hf O O O O O Hf Hf O O Hf O O O O Hf O O Hf O O O O O O O Hf Hf O O O O Hf O Hf O Hf Hf O O Hf Hf Hf O O Hf O O Hf O Hf O O O O Hf O Hf O O O O Tl O La Tl La Tl O O Tl O O Tl Tl O", "tags": "01110001101101101001010101101101101111000100010111111011000110001001110122111111122221211221121121211211112212212122222112221121222221112211212111111111111111", "positions_angstrom": [[1.367, 3.552, 9.34], [1.183, 3.362, 11.937], [6.783, 4.994, 9.844], [5.738, 0.967, 14.152], [2.68, 0.043, 7.544], [1.785, 3.06, 7.843], [7.221, 2.867, 6.228], [3.878, 9.626, 13.3], [1.204, 1.168, 10.327], [1.906, 1.447, 7.776], [7.902, 7.856, 11.119], [2.885, 8.787, 12.373], [5.672, 4.278, 8.931], [10.886, 6.13, 17.911], [9.231, 3.556, 12.466], [3.459, 10.0, 8.89], [3.423, 2.751, 10.808], [0.466, 3.497, 6.918], [2.461, 7.602, 8.87], [0.492, 4.457, 15.201], [6.526, 1.433, 5.827], [1.454, 10.34, 16.943], [8.234, 2.994, 7.58], [7.846, 9.488, 10.86], [9.153, 5.465, 6.85], [7.735, 4.068, 12.431], [10.522, 2.677, 12.876], [6.089, 9.77, 7.061], [6.896, 10.009, 12.047], [6.852, 6.875, 11.941], [8.081, 5.749, 9.169], [0.483, 10.34, 10.93], [10.807, 3.028, 14.434], [5.876, 3.805, 6.441], [1.64, 4.295, 16.266], [9.332, 10.086, 11.147], [6.009, 6.088, 10.77], [1.852, 2.642, 10.626], [10.291, 7.312, 8.164], [7.688, 7.738, 7.639], [4.943, 3.433, 7.752], [10.849, -0.155, 15.794], [8.811, 6.591, 7.971], [9.366, 3.856, 6.698], [3.839, 0.305, 6.397], [3.724, 8.414, 11.014], [5.399, 0.698, 6.793], [6.6, 2.597, 16.05], [0.071, 1.126, 12.559], [7.763, 5.692, 12.637], [2.468, 7.378, 13.085], [9.373, 5.869, 17.317], [1.327, 7.081, 14.256], [5.242, 8.067, 8.851], [7.259, 3.83, 10.878], [9.608, 4.981, 15.927], [3.756, 8.474, 9.422], [8.5, 3.417, 5.309], [6.584, 8.789, 8.228], [6.732, 3.337, 13.462], [1.018, 5.475, 14.035], [1.533, 9.385, 7.248], [3.312, 3.668, 7.541], [7.314, 9.8, 9.277], [5.924, 7.579, 13.001], [0.505, 9.265, 9.641], [5.182, 1.82, 7.984], [4.331, 9.562, 17.026], [8.614, 7.234, 16.888], [6.899, 2.04, 14.557], [1.046, 8.33, 8.427], [1.483, 9.554, 11.995], [9.344, 9.778, 22.879], [5.846, 0.713, 24.406], [6.314, 4.023, 18.262], [5.885, 9.456, 13.824], [0.707, 0.519, 19.846], [5.392, 2.273, 17.767], [3.227, 5.39, 18.182], [6.05, 4.536, 20.784], [10.686, 2.209, 20.456], [11.091, 5.646, 22.597], [2.34, 4.526, 22.883], [4.094, 0.39, 22.594], [4.092, 5.637, 22.588], [2.482, 9.494, 20.787], [11.094, 0.395, 22.586], [8.164, -0.034, 17.706], [2.394, 3.176, 17.718], [7.594, 7.113, 23.979], [2.342, 0.712, 24.407], [5.401, 8.91, 15.973], [7.434, 8.847, 16.866], [2.339, 3.154, 24.357], [2.304, 4.817, 20.807], [9.852, 7.193, 20.176], [5.839, 3.155, 24.361], [10.994, 5.544, 19.966], [4.092, 3.111, 22.401], [1.864, 7.226, 19.718], [4.209, 8.6, 20.246], [9.341, 5.965, 24.413], [1.598, 1.355, 17.489], [0.806, 3.541, 19.111], [3.853, 8.419, 18.112], [4.914, 6.784, 20.102], [11.092, 8.368, 22.4], [7.593, 8.367, 22.396], [7.55, 3.532, 19.832], [11.094, 7.116, 23.985], [5.843, 5.964, 24.402], [3.91, 3.017, 19.096], [11.094, 3.119, 22.399], [8.831, 1.861, 19.972], [4.094, 7.11, 23.976], [4.093, 8.363, 22.392], [11.094, 1.862, 23.981], [7.595, 0.394, 22.589], [7.594, 1.86, 23.984], [2.219, 7.092, 17.7], [9.104, 9.655, 20.661], [9.344, 0.712, 24.407], [2.343, 9.777, 22.878], [4.093, 1.86, 23.985], [11.11, 8.982, 20.079], [7.62, 9.184, 14.846], [9.342, 8.407, 24.352], [4.126, 4.888, 19.975], [5.842, 8.405, 24.35], [9.345, 3.154, 24.354], [5.842, 4.522, 22.882], [7.594, 5.642, 22.591], [9.343, 4.529, 22.884], [5.119, 0.213, 17.808], [5.817, 9.693, 20.735], [9.39, 4.406, 20.815], [2.345, 8.406, 24.351], [5.844, 9.776, 22.878], [1.163, 9.096, 18.006], [7.538, 0.02, 19.657], [2.345, 5.964, 24.408], [2.964, 10.026, 16.281], [7.588, 3.115, 22.403], [6.906, 8.549, 18.78], [3.149, 1.578, 14.386], [1.93, 7.295, 15.723], [7.568, 7.013, 20.329], [3.692, 4.628, 12.612], [9.619, 9.972, 13.956], [9.355, 2.018, 16.857], [-0.005, 7.804, 13.801], [3.883, 2.601, 16.498], [6.294, 5.177, 16.136], [6.488, 1.783, 19.529], [8.378, 1.478, 14.424], [5.455, 1.494, 10.843], [10.418, 6.36, 11.551], [8.604, 5.145, 18.541]]}, "run_times": ["melt and quench of 2 cells with the learned potential PET-MAD, 64 runs (158 atoms): 2,806 to 4,915 s each on 4 vCPUs (AMD EPYC, Intel Xeon).", "r²SCAN relaxation, 125 runs (158 atoms): 82 to 870 s each on 16 vCPUs (AMD EPYC, Intel Xeon).", "HSE06 single point, 4 runs (158 atoms): 416 to 994 s each on 16 vCPUs (AMD EPYC, Intel Xeon)."]}